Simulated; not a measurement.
{"formula": "GaC4N2H4Cl3", "space_group": "C2/c", "property": "relaxed structure and formation energy", "method": {"name": "r²SCAN+rVV10", "program": "dft", "known_error": "On molecular and organic crystals with hydrogen in our tests, none with a Hubbard U, it put 14 formation energies 0.1 eV per atom below their measured enthalpies, and made volumes 5% too small, on average. Its competing phases and elements may have used one too. Put on one zero, their energies agreed within 0.13 meV per atom in nine of ten, but about one magnetic run in fifty ended in another state."}, "notes": ["The hull is built from a list of measured and predicted phases of these elements, in the same method. Most of those were relaxed by a learned potential and then loosely by DFT, which in a few left the potential's cell as it was.", "The formation energy leaves out zero-point energy, which matters with so much hydrogen.", "An organic compound can lie far above the hull and still keep, since its bonds change only over high barriers.", "A label such as C1 counts that element's sites, in the structure's order.", "Our list of phases has no other structure of this formula, so none was compared.", "The gap in r²SCAN+rVV10 is typically 20 to 30% too narrow, by our tests."], "structure": {"cell": {"a": 10.996, "b": 6.298, "c": 11.473, "beta": 101.4}, "sites": [["Ga", "4e", 0, 0.2205, 0.25], ["C", "8f", 0.1699, 0.0883, 0.4858], ["C", "8f", 0.2367, 0.3966, 0.4139], ["N", "8f", 0.1572, 0.2345, 0.4002], ["H", "8f", 0.1062, 0.0445, 0.9737], ["H", "8f", 0.2259, 0.4844, 0.8446], ["Cl", "4e", 0, 0.8728, 0.25], ["Cl", "8f", 0.1098, 0.3799, 0.135]], "relaxed_in": "r²SCAN+rVV10", "before_relaxation": {"source": "a measured one from the Crystallography Open Database", "space_group": "C2/c", "cell": {"a": 11.147, "b": 6.319, "c": 11.592, "beta": 101.95}, "sites": [["Ga", "4e", 0, 0.2203, 0.25], ["C", "8f", 0.1727, 0.0877, 0.4852], ["C", "8f", 0.2354, 0.3961, 0.4158], ["N", "8f", 0.1574, 0.2334, 0.4003], ["H", "8f", 0.1187, 0.0303, 0.9772], ["H", "8f", 0.2272, 0.4969, 0.8572], ["Cl", "4e", 0, 0.8762, 0.25], ["Cl", "8f", 0.1074, 0.379, 0.1378]]}}, "values": {"formation_energy_eV_per_atom": -0.427, "energy_above_hull_meV_per_atom": 205, "cohesive_energy_eV_per_atom": 4.48, "band_gap_eV": 3.47, "gap_is_direct": false, "least_direct_gap_eV": 3.49, "density_g_per_cm3": 2.18, "volume_Å3_per_atom": 13.91, "magnetic_order": "none", "dimensions_of_bonding": 1, "is_polar": false, "nearest_neighbours_Å": {"C–H": 1.08, "C–N": 1.33, "Ga–Cl": 2.19, "Ga–N": 2.19}, "neighbours": {"Ga": "2 N at 2.19 Å and 3 Cl (1 at 2.19 and 2 at 2.20 Å)", "C1 and C2": "1 H at 1.08 Å, 1 N at 1.33 Å and 1 C at 1.39 Å (N–C–C 121°)", "N": "2 C at 1.33 Å (118° apart) and 1 Ga at 2.19 Å", "H1 and H2": "1 C at 1.08 Å", "Cl1 and Cl2": "1 Ga at 2.19 to 2.20 Å"}, "lowest_mixture_of_other_formulas": [{"formula": "Ga(NH3)Cl3", "space_group": "Pbca", "share_of_atoms": 0.476, "formation_energy_eV_per_atom": -1.016, "structure_is_by_analogy": true}, {"formula": "C", "share_of_atoms": 0.286}, {"formula": "Ga(NH3)3Cl3", "space_group": "P-1", "share_of_atoms": 0.191, "formation_energy_eV_per_atom": -0.766, "structure_is_by_analogy": true}, {"formula": "N2", "space_group": "P4_2/mnm", "share_of_atoms": 0.048, "formation_energy_eV_per_atom": -0.047, "structure_is_from": "the Materials Project"}], "energy_above_that_mixture_meV_per_atom": 205}, "measured": ["Measured at 123 K: a = 11.147 Å, b = 6.319 Å, c = 11.592 Å and β = 101.95° (Sevastianova et al., Dalton Transactions, 2013; COD 7023182). The relaxed volume is 2.5% smaller. In the measured cell, the relaxed fractional coordinates put every atom but H within 0.05 Å of its measured place, and every H within 0.17 Å. A measured place of H is often rough, above all where it was found with X-rays, which hardly see H and put it too near the atom that it is bonded to.", "Measured: volume 14.27 Å³/atom (123 K, diffraction)."], "notes_on_the_results": {"notes": ["DFT reaches this structure both by itself and after a learned potential has taken the relaxation's first steps. No distortion of lower symmetry was looked for, except any that an order of spins or orbitals brings, so the crystal may be unstable against one.", "The strongest bonds, judged by their lengths, form chains, and the shortest contact between those is H–H at 2.59 Å. Between atoms other than H it is C–Cl at 3.29 Å.", "The formation energy is relative to α-Ga, graphite, N₂ molecules, H₂ molecules and Cl₂ molecules.", "No moments survive from a start with parallel spins.", "The band gap is indirect, from a point near k = (1, 0.2, 0) to the zone-boundary point k = (0.5, 0.5, −0.5). The least direct gap lies at the zone-boundary point k = (0.5, 0.5, −0.5). Here k is in the reciprocal axes of the conventional cell."]}, "run_times": {"relaxation_and_ground_state": ["The learned potential PET-MAD, first guess at the structure, which DFT may not use (28 atoms): 15 s on 4 vCPUs (Intel Xeon).", "r²SCAN+rVV10 single point, 2 runs (28 atoms, 24 k-points, spin-polarised): 10 to 11 s each on 16 vCPUs.", "r²SCAN+rVV10 relaxation, 4 runs (28 atoms): from 8 s (16 k-points, 5 steps) to 16 s (24 k-points, 10 steps) on 16 vCPUs (AMD EPYC), summing to 50 s.", "r²SCAN+rVV10 single point with band energies, 3 runs (28 atoms, 24 k-points): from 8 s (bands at 32 k-points) to 12 s (bands at 79 k-points) on 16 vCPUs (AMD EPYC), summing to 31 s.", "Together these used 28 vCPU-minutes."]}}